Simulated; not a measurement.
{"formula": "CuAuSb4", "space_group": "P2_1/c", "property": "electric field gradients and quadrupole couplings", "method": {"name": "r²SCAN", "program": "dft", "known_error": "These runs use's own PAW data, which differ from the ground state's."}, "notes": ["The gradients are for atoms at rest. Vzz is the tensor's principal value of largest size. A coupling is the size of eQVzz/h, for the isotope's tabulated quadrupole moment Q (Stone, IAEA, INDC(NDS)-0833, 2021). A site's number counts its element's sites in the structure's order.", "Spin–orbit coupling is left out, which can move the gradients at and beside Au and Sb. In our tests it moved some heavy elements' by next to nothing, and Bi's in Bi₂Se₃ by over half."], "caution": "Some of these results are doubtful; see the notes after them.", "values": {"sites": {"Cu": {"Vzz_1e21_V_per_m2": -0.86, "asymmetry": 0.21, "isotope": "63Cu", "quadrupole_coupling_size_MHz": 4.56, "highest_NQR_line_MHz": 2.3}, "Au": {"Vzz_1e21_V_per_m2": -1.63, "asymmetry": 0.68, "Vzz_axis": "at 26° to its shortest bond (to Sb)", "isotope": "197Au", "quadrupole_coupling_size_MHz": 21.5, "highest_NQR_line_MHz": 11.6}, "Sb1": {"Vzz_1e21_V_per_m2": -4.47, "asymmetry": 0.69, "isotope": "121Sb", "quadrupole_coupling_size_MHz": 58.7, "highest_NQR_line_MHz": 16.3}, "Sb2": {"Vzz_1e21_V_per_m2": 4.28, "asymmetry": 0.72, "isotope": "121Sb", "quadrupole_coupling_size_MHz": 56.2, "highest_NQR_line_MHz": 15.6}}}, "structure": {"cell": {"a": 6.598, "b": 6.581, "c": 6.584, "beta": 89.87}, "sites": [["Cu", "2a", 0, 0, 0], ["Au", "2d", 0.5, 0, 0.5], ["Sb", "4e", 0.1166, 0.132, 0.6312], ["Sb", "4e", 0.3636, 0.6194, 0.6207]], "relaxed_in": "r²SCAN", "starting_structure": "a calculated one from the Alexandria database"}, "ground_state": {"method": "r²SCAN", "program": "dft", "energy_above_hull_meV_per_atom": 45, "magnetic_order": "none"}, "notes_on_the_results": {"notes": ["At Au, a coarser mesh of k-points changes the gradient by 24%.", "By Löwdin's projections in the DFT code, Au's d orbitals hold 9.53 electrons, and dxy + dx²−y² − (dxz + dyz)/2 − dz² is −0.01, with z along the axis of Vzz. These counts move charge from anions to cations, so they compare only between sites with like neighbours, and to about 0.03 electron. A positive imbalance makes Vzz more positive, but uneven p orbitals, which aren't counted, often outweigh it.", "The gradient at Au is less sure than the known error says. Those of linear gold(I) were 11 to 38% too small, and those of square-planar gold(III) up to 1.9 mm/s off, most of all where the measured one is near zero.", "At Cu, Sb1 and Sb2, a coarser mesh of k-points may change the gradient by up to a quarter, or by 0.04 × 10²¹ V/m² where it is small."]}, "run_times": {"this_property": ["r²SCAN single point with electric field gradients (12 atoms, 640 k-points): 25 s on 16 vCPUs (Intel Xeon).", "r²SCAN single point with electric field gradients on a coarser k-mesh as a check (12 atoms, 320 k-points): 78 s on 4 vCPUs (Intel Xeon).", "r²SCAN single point (12 atoms, 320 k-points): 30 s on 16 vCPUs (AMD EPYC).", "Together these used 20 vCPU-minutes."]}}